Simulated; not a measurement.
{"formula": "Tl2RuW3O12", "space_group": "C2/m", "property": "band gap", "method": {"name": "HSE06, without phonons or spin–orbit coupling", "program": "dft", "known_error": "In our one test on a magnet of a 4d or 5d metal HSE06's gap was about 2 eV wider than the measured one, and in 44 magnetic insulators of 3d metals it missed by 0.7 eV on average."}, "notes": ["Whether the gap is direct is judged in the zone of the magnetic cell, which is twice as large as the crystal's primitive cell and folds its bands.", "Spin–orbit coupling, which is left out, may change this gap.", "The remaining notes are on the crystal's structure and ground state.", "The magnetic orders were compared without spin–orbit coupling, which is strong on Ru, and can change which is lowest.", "r²SCAN can choose the wrong magnetic order, or give one to a crystal that really has none."], "caution": "Some of these results are doubtful; see the notes after them.", "values": {"band_gap_eV": 1.33, "gap_type": "indirect", "least_direct_gap_eV": 1.62, "band_gap_with_spin_orbit_eV": null}, "structure": {"cell": {"a": 12.51, "b": 7.258, "c": 7.243, "beta": 124.84}, "sites": [["Tl", "4i", 0.3416, 0, 0.6331], ["Ru", "2a", 0, 0, 0], ["W", "2c", 0, 0, 0.5], ["W", "4e", 0.25, 0.25, 0], ["O", "4i", 0.0628, 0, 0.32], ["O", "4i", 0.3111, 0, 0.0559], ["O", "8j", 0.1281, 0.1836, 0.6898], ["O", "8j", 0.1284, 0.1877, 0.0632]], "relaxed_in": "r²SCAN", "starting_structure": "a calculated one from the Alexandria database"}, "ground_state": {"method": "r²SCAN", "program": "dft", "energy_above_hull_meV_per_atom": 54, "band_gap_eV": 0.27, "band_gap_with_spin_orbit_eV": 0.22, "magnetic_order": "antiferromagnetic"}, "notes_on_the_results": {"notes": ["HSE06 can hold up moments and open a false gap in a compound of a 4d or 5d metal that is really a metal, as many ruthenates and molybdates are.", "HSE06 with spin–orbit coupling isn't set up here for magnets. The change that the coupling makes in r²SCAN would leave a gap of 1.28 eV, but what it does to this partly filled shell there needn't hold in HSE06.", "The remaining notes are on the crystal's structure and ground state.", "The crystal's relaxation began in space group R-3m with 18 atoms in the primitive cell, and didn't keep that symmetry.", "The ground state's band edges weren't searched for again with spin–orbit coupling, so its gap with that may be too wide."]}, "run_times": {"this_property": ["HSE06 single point with band energies (36 atoms, 15 k-points, bands at 7 k-points, spin-polarised): 2.2 min on 32 vCPUs (Intel Xeon)."]}}